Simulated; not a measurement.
{"molecule": "RuCpMe(CO)2", "what": "How dicarbonyl(cyclopentadienyl)(methyl)ruthenium ionises, takes up an electron and breaks into ions, in the gas", "formula": "C8H8O2Ru", "ligands": {"Cp": "cyclopentadienyl", "Me": "methyl", "CO": "carbonyl"}, "about": "Each species is calculated as one molecule in vacuum, in its lowest form found. Molecules are chosen to fill series, and some have never been made.", "series": ["The ions of MCpMe(CO)2, in the gas", "The ions of RuCp(CO)2X, in the gas", "The ions of RuCpMe(CO)ₙ, in the gas", "Ions by the loss of Cp from MCpMe(CO)2, in the gas", "Ions by the loss of Cp from RuCp(CO)2X, in the gas", "Ions by the loss of Cp from RuCpMe(CO)ₙ, in the gas", "Ions by the loss of Me from MCpMe(CO)2, in the gas", "Ions by the loss of X from RuCp(CO)2X, in the gas", "Ions by the loss of Me from RuCpMe(CO)ₙ, in the gas", "Ions by the loss of CO from MCpMe(CO)2, in the gas", "Ions by the loss of CO from RuCp(CO)2X, in the gas"], "method": {"program": "PySCF 2.15.1, with density fitting. Our own code converges most of its orbitals, by direct minimisation, moves the atoms, and does some of its sums in a faster order.", "structures": "Relaxed in ωB97X-D3(BJ) and def2-TZVP (def2-SVP on C and H past 12 atoms), with core potentials beyond Kr, and with diffuse s and p functions for an anion. Differences of its forces gave the harmonic vibrations. Hirshfeld's charges and spins rest on spherical, spin-restricted Hartree–Fock atoms in their ground configurations, with fractional fillings.", "search": "A neutral's shapes, conformers and spins were searched with the learned potential OrbMol-v2, and then with DFT. Each ion was relaxed in its likely spins, first in def2-SVP, from the neutral's structure, from forms that the potential proposed and, with up to 8 atoms, from stretched and bent ones. It's the lowest form that any start reached, even if its bonds changed. Other isomers weren't searched for, and may lie lower.", "energies": "Differences of single points on those structures, with all electrons and scalar relativity (X2C), in x2c-TZVPPall with diffuse s, p and d functions (on H, x2c-TZVPall with a diffuse s). Each electronic state is the lowest found in ωB97X-D3(BJ), and the other methods start from it. Open shells are unrestricted, and so is a singlet where that was found to lower it. The main method is ωB97M-V, whose VV10 term is added after convergence, and B2GP-PLYP is a double hybrid. Each species has the spin that is lowest in ωB97M-V, unless all three other functionals put another lower. PBE0, and r²SCAN more so, tend to spread a hole or an extra electron too widely, which makes such ions too stable. An anion counts only if it holds its electron, in ωB97M-V and at its own structure, since the energy of one that doesn't depends on the basis.", "shared_terms": "Every method's value includes the same spin–orbit shift, from two-component X2C with Boettger's screening, in a split-valence basis, with 30% exact and 70% non-collinear Slater exchange, whose spin part is scaled where a transition metal's spin would otherwise change. In tests that scaling itself lowered a state by up to 0.14 eV (2% of an ionisation energy), and which states had it isn't recorded. The shift can also miss much of a degenerate level's lowering, which matters most in small radicals of heavy metals. Adiabatic values and thresholds are for 0 K, with the same unscaled zero-point energies. Vertical ones have none. An affinity is positive where the anion lies below the neutral.", "neutrals_whose_search_was_refined_in_PBE0-D3(BJ)_in_dft": ["RuCpMe(CO)2", "RuMe(CO)2", "Cp", "RuCp(CO)2", "CH3", "RuCpMe(CO)", "CO"]}, "checks_against_measurements": ["On 24 measured vertical ionisation energies of transition metals' compounds (d⁰ and d¹⁰ halides and oxides, metallocenes and two carbonyls), ωB97M-V is off by a mean of 0.22 eV (2.3%), which passes the limit of 5% that was set beforehand, as do its trends. It had no case like this one, so this counts as unchecked.", "On 23 measured adiabatic ionisation energies of transition metals' compounds (small oxides, carbonyls, Cp compounds and three monofluorides), ωB97M-V is off by a mean of 0.22 eV (2.9%), which passes the limit of 5% that was set beforehand, as do its trends. It had no case like this one, so this counts as unchecked.", "On 36 measured adiabatic electron affinities of transition metals' compounds (mostly oxides and carbonyls, with only two halides), ωB97M-V is off by a mean of 0.20 eV (9.8%), which passes the limit of 12% that was set beforehand, as do its trends. It had no case like this one, so this counts as unchecked.", "On 14 measured vertical detachment energies (two thirds of them of metal halides' closed-shell anions), ωB97M-V is off by a mean of 0.13 eV (2.7%), but that is too few to judge. It gave no value for 1 more. Its mean signed error is -2.0%, and its largest is 0.22 eV. Its differences between related molecules are 17% off, and 5 of the 5 that are clearly not zero have the right sign. The other methods' mean errors are PBE0-D3(BJ) 11.1% on 14, r²SCAN-D4 15.0% on 14, B2GP-PLYP-D3(BJ) 5.4% on 14, CCSD(T) 1.2% on 14.", "On 16 measured thresholds of dissociative ionisation (of halomethanes, three hydrides and three carbonyls), ωB97M-V is off by a mean of 0.25 eV (2.1%), which passes the limit of 3% that was set beforehand, as do its trends. It had no case like this one, so this counts as unchecked.", "Vertical affinities and the other thresholds have no check of their own."], "check_of_the_search": "120 of these molecules, of up to 25 atoms, were drawn at random and calculated again from other starts, with twice the search. Of 63 main-group ones, 59 kept their ionisation energies and adiabatic affinity within 0.05 eV (about 0.5% of an ionisation energy), and in 1 a value changed by over 0.2 eV or only one search found the ion. Of 57 with a transition metal, 54 kept their ionisation energies and adiabatic affinity within 0.05 eV (about 0.5% of an ionisation energy), and in none a value changed by over 0.2 eV or only one search found the ion.", "check_in_a_second_code": "Psi4 1.11 repeated ωB97M-V's single points for 56 small molecules drawn at random, from its own first guess and with no search for the electronic state. Of 99 adiabatic ionisation energies and affinities, 88 agree within 0.02 eV (about 0.2% of an ionisation energy, or 1% of an affinity), and 9 differ by over 0.1 eV. In 8 of those Psi4's total energies are the higher, as they would be if it stopped in a higher state. The median difference is 0.3 meV. ", "doubts": ["Some of these results are doubtful; see the notes after them."], "ionisation": {"vertical_ionisation_energy": {"eV": {"ωB97M-V": 8.21, "PBE0-D3(BJ)": 8.16, "r²SCAN-D4": 8.11, "B2GP-PLYP-D3(BJ)": 8.44}, "agreement": "They agree on its sign, and span 0.33 eV (4% of ωB97M-V's).", "of_which_eV": {"spin–orbit": -0.04}}, "adiabatic_ionisation_energy": {"eV": {"ωB97M-V": 7.7, "PBE0-D3(BJ)": 7.76, "r²SCAN-D4": 7.81, "B2GP-PLYP-D3(BJ)": 7.91}, "agreement": "They agree on its sign, and span 0.21 eV (3% of ωB97M-V's).", "of_which_eV": {"zero-point": 0.01, "spin–orbit": 0.0}}, "the_ion's_relaxation_from_the_neutral's_structure_in_ωB97M-V_eV": -0.57, "the_orbital_that_is_emptied_in_ωB97M-V": {"percent_on": {"Ru 4d": 52, "C 2p": 33, "O 2p": 11}, "rms_radius_Å": 1.8, "without_that_electron_it_is_a": "doublet"}}, "attachment": {"adiabatic_electron_affinity": {"eV": {"ωB97M-V": 0.07, "PBE0-D3(BJ)": 0.18, "r²SCAN-D4": 0.36, "B2GP-PLYP-D3(BJ)": 0.1}, "agreement": "They agree on its sign, and span 0.29 eV (414% of ωB97M-V's).", "of_which_eV": {"zero-point": 0.13, "spin–orbit": 0.0}}, "anion's_vertical_detachment_energy": {"eV": {"ωB97M-V": 0.93, "PBE0-D3(BJ)": 1.06, "r²SCAN-D4": 1.11, "B2GP-PLYP-D3(BJ)": 0.96}, "agreement": "They agree on its sign, and span 0.18 eV (19% of ωB97M-V's).", "of_which_eV": {"spin–orbit": 0.0}}, "the_extra_electron's_orbital_in_the_relaxed_anion_in_ωB97M-V": {"percent_on": {"C 2p": 44, "Ru 4d": 26, "O 2p": 15, "C 2s": 9, "beyond the free atoms' filled and partly filled shells": 5}, "rms_radius_Å": 2.1, "without_that_electron_it_is_a": "singlet"}, "notes": ["At the neutral's structure, RuCpMe(CO)2⁻ isn't bound in these calculations, so no vertical affinity is given.", "With its dipole of 3.1 D in ωB97M-V, the neutral may hold an electron very weakly at its own structure, farther out than these bases reach."]}, "breaking": {"a_threshold_is": "The least energy that an electron has to bring, for two parts at rest in their lowest forms. An ion can appear later than that, since no barrier or rate of breaking is calculated, and attachment happens only at the molecule's resonances, which aren't calculated either. A negative threshold means that the step gives out energy. To break a bond into neutrals or an ion pair, an electron usually has to excite the molecule first, which can take several eV more than the energy given. Only the breaks that are listed were calculated, and another, such as one within a ligand or the loss of H2 or HX, may need less.", "breaks": [{"parts": [{"species": "RuMe(CO)2", "name": "dicarbonyl(methyl)ruthenium", "spins": {"RuMe(CO)2": "doublet", "RuMe(CO)2⁺": "singlet", "RuMe(CO)2⁻": "singlet"}, "in_ωB97M-V_eV": {"adiabatic ionisation energy": 7.14, "adiabatic electron affinity": 1.76}}, {"species": "Cp", "name": "cyclopentadienyl radical", "spins": {"Cp": "doublet", "Cp⁺": "triplet", "Cp⁻": "singlet"}, "in_ωB97M-V_eV": {"adiabatic ionisation energy": 8.32, "adiabatic electron affinity": 1.78}}], "thresholds": [{"bond dissociation energy at 0 K": "RuCpMe(CO)2 → RuMe(CO)2 + Cp", "eV": {"ωB97M-V": 4.19, "PBE0-D3(BJ)": 4.1, "r²SCAN-D4": 4.06, "B2GP-PLYP-D3(BJ)": 4.62}, "agreement": "They agree on its sign, and span 0.56 eV (13% of ωB97M-V's).", "of_which_eV": {"zero-point": -0.28, "spin–orbit": -0.01}}, {"dissociative ionisation": "e⁻ + RuCpMe(CO)2 → RuMe(CO)2⁺ + Cp + 2 e⁻", "eV": {"ωB97M-V": 11.32, "PBE0-D3(BJ)": 11.3, "r²SCAN-D4": 11.27, "B2GP-PLYP-D3(BJ)": 11.77}, "agreement": "They agree on its sign, and span 0.50 eV (4% of ωB97M-V's).", "of_which_eV": {"zero-point": -0.22, "spin–orbit": 0.0}, "dissociation_energy_of_RuCpMe(CO)2⁺_into_these_in_ωB97M-V_eV": 3.63}, {"dissociative ionisation": "e⁻ + RuCpMe(CO)2 → RuMe(CO)2 + Cp⁺ + 2 e⁻", "eV": {"ωB97M-V": 12.51, "PBE0-D3(BJ)": 12.34, "r²SCAN-D4": 12.25, "B2GP-PLYP-D3(BJ)": 12.8}, "agreement": "They agree on its sign, and span 0.55 eV (4% of ωB97M-V's).", "of_which_eV": {"zero-point": -0.2, "spin–orbit": -0.01}, "dissociation_energy_of_RuCpMe(CO)2⁺_into_these_in_ωB97M-V_eV": 4.81}, {"dissociative attachment": "e⁻ + RuCpMe(CO)2 → RuMe(CO)2⁻ + Cp", "eV": {"ωB97M-V": 2.43, "PBE0-D3(BJ)": 2.23, "r²SCAN-D4": 2.08, "B2GP-PLYP-D3(BJ)": 2.21}, "agreement": "They agree on its sign, and span 0.35 eV (14% of ωB97M-V's).", "of_which_eV": {"zero-point": -0.32, "spin–orbit": 0.0}, "dissociation_energy_of_RuCpMe(CO)2⁻_into_these_in_ωB97M-V_eV": 2.5}, {"dissociative attachment": "e⁻ + RuCpMe(CO)2 → RuMe(CO)2 + Cp⁻", "eV": {"ωB97M-V": 2.41, "PBE0-D3(BJ)": 2.37, "r²SCAN-D4": 2.37, "B2GP-PLYP-D3(BJ)": 2.78}, "agreement": "They agree on its sign, and span 0.41 eV (17% of ωB97M-V's).", "of_which_eV": {"zero-point": -0.28, "spin–orbit": -0.01}, "dissociation_energy_of_RuCpMe(CO)2⁻_into_these_in_ωB97M-V_eV": 2.47}, {"ion pair": "e⁻ + RuCpMe(CO)2 → RuMe(CO)2⁺ + Cp⁻ + e⁻", "eV": {"ωB97M-V": 9.54, "PBE0-D3(BJ)": 9.56, "r²SCAN-D4": 9.58, "B2GP-PLYP-D3(BJ)": 9.94}, "agreement": "They agree on its sign, and span 0.40 eV (4% of ωB97M-V's).", "of_which_eV": {"zero-point": -0.21, "spin–orbit": 0.0}}]}, {"parts": [{"species": "RuCp(CO)2", "name": "dicarbonyl(cyclopentadienyl)ruthenium", "spins": {"RuCp(CO)2": "doublet", "RuCp(CO)2⁺": "singlet", "RuCp(CO)2⁻": "singlet"}, "in_ωB97M-V_eV": {"adiabatic ionisation energy": 6.78, "adiabatic electron affinity": 1.72}}, {"species": "CH3", "name": "methyl radical", "spins": {"CH3": "doublet", "CH3⁺": "singlet", "CH3⁻": "singlet"}, "in_ωB97M-V_eV": {"adiabatic ionisation energy": 9.74, "adiabatic electron affinity": 0.05}}], "thresholds": [{"bond dissociation energy at 0 K": "RuCpMe(CO)2 → RuCp(CO)2 + CH3", "eV": {"ωB97M-V": 2.33, "PBE0-D3(BJ)": 2.27, "r²SCAN-D4": 2.17, "B2GP-PLYP-D3(BJ)": 2.42}, "agreement": "They agree on its sign, and span 0.25 eV (11% of ωB97M-V's).", "of_which_eV": {"zero-point": -0.22, "spin–orbit": 0.0}}, {"dissociative ionisation": "e⁻ + RuCpMe(CO)2 → RuCp(CO)2⁺ + CH3 + 2 e⁻", "eV": {"ωB97M-V": 9.11, "PBE0-D3(BJ)": 9.21, "r²SCAN-D4": 9.22, "B2GP-PLYP-D3(BJ)": 9.31}, "agreement": "They agree on its sign, and span 0.20 eV (2% of ωB97M-V's).", "of_which_eV": {"zero-point": -0.2, "spin–orbit": -0.01}, "dissociation_energy_of_RuCpMe(CO)2⁺_into_these_in_ωB97M-V_eV": 1.41}, {"dissociative ionisation": "e⁻ + RuCpMe(CO)2 → RuCp(CO)2 + CH3⁺ + 2 e⁻", "eV": {"ωB97M-V": 12.07, "PBE0-D3(BJ)": 12.26, "r²SCAN-D4": 12.32, "B2GP-PLYP-D3(BJ)": 12.2}, "agreement": "They agree on its sign, and span 0.25 eV (2% of ωB97M-V's).", "of_which_eV": {"zero-point": -0.18, "spin–orbit": 0.0}, "dissociation_energy_of_RuCpMe(CO)2⁺_into_these_in_ωB97M-V_eV": 4.37}, {"dissociative attachment": "e⁻ + RuCpMe(CO)2 → RuCp(CO)2⁻ + CH3", "eV": {"ωB97M-V": 0.61, "PBE0-D3(BJ)": 0.49, "r²SCAN-D4": 0.31, "B2GP-PLYP-D3(BJ)": 0.27}, "agreement": "They agree on its sign, and span 0.34 eV (56% of ωB97M-V's).", "of_which_eV": {"zero-point": -0.27, "spin–orbit": 0.0}, "dissociation_energy_of_RuCpMe(CO)2⁻_into_these_in_ωB97M-V_eV": 0.67}, {"dissociative attachment": "e⁻ + RuCpMe(CO)2 → RuCp(CO)2 + CH3⁻", "eV": {"ωB97M-V": 2.28, "PBE0-D3(BJ)": 2.34, "r²SCAN-D4": 2.3, "B2GP-PLYP-D3(BJ)": 2.47}, "agreement": "They agree on its sign, and span 0.19 eV (8% of ωB97M-V's).", "of_which_eV": {"zero-point": -0.25, "spin–orbit": 0.0}, "dissociation_energy_of_RuCpMe(CO)2⁻_into_these_in_ωB97M-V_eV": 2.35}, {"ion pair": "e⁻ + RuCpMe(CO)2 → RuCp(CO)2⁺ + CH3⁻ + e⁻", "eV": {"ωB97M-V": 9.06, "PBE0-D3(BJ)": 9.28, "r²SCAN-D4": 9.35, "B2GP-PLYP-D3(BJ)": 9.36}, "agreement": "They agree on its sign, and span 0.30 eV (3% of ωB97M-V's).", "of_which_eV": {"zero-point": -0.23, "spin–orbit": -0.01}}]}, {"parts": [{"species": "RuCpMe(CO)", "name": "carbonyl(cyclopentadienyl)(methyl)ruthenium", "spins": {"RuCpMe(CO)": "singlet", "RuCpMe(CO)⁺": "doublet", "RuCpMe(CO)⁻": "doublet"}, "in_ωB97M-V_eV": {"adiabatic ionisation energy": 7.19, "adiabatic electron affinity": 1.31}}, {"species": "CO", "name": "carbon monoxide", "spins": {"CO": "singlet", "CO⁺": "doublet"}, "in_ωB97M-V_eV": {"adiabatic ionisation energy": 14.21}, "notes": ["No form of CO⁻ was found that holds its electron and lies less than 1 eV above CO, in ωB97X-D3(BJ) and without zero-point energy."]}], "thresholds": [{"bond dissociation energy at 0 K": "RuCpMe(CO)2 → RuCpMe(CO) + CO", "eV": {"ωB97M-V": 1.96, "PBE0-D3(BJ)": 2.27, "r²SCAN-D4": 2.38, "B2GP-PLYP-D3(BJ)": 2.33}, "agreement": "They agree on its sign, and span 0.42 eV (21% of ωB97M-V's).", "of_which_eV": {"zero-point": -0.16, "spin–orbit": -0.01}}, {"dissociative ionisation": "e⁻ + RuCpMe(CO)2 → RuCpMe(CO)⁺ + CO + 2 e⁻", "eV": {"ωB97M-V": 9.15, "PBE0-D3(BJ)": 9.44, "r²SCAN-D4": 9.56, "B2GP-PLYP-D3(BJ)": 9.62}, "agreement": "They agree on its sign, and span 0.47 eV (5% of ωB97M-V's).", "of_which_eV": {"zero-point": -0.13, "spin–orbit": -0.01}, "dissociation_energy_of_RuCpMe(CO)2⁺_into_these_in_ωB97M-V_eV": 1.46}, {"dissociative ionisation": "e⁻ + RuCpMe(CO)2 → RuCpMe(CO) + CO⁺ + 2 e⁻", "eV": {"ωB97M-V": 16.17, "PBE0-D3(BJ)": 16.24, "r²SCAN-D4": 16.21, "B2GP-PLYP-D3(BJ)": 16.36}, "agreement": "They agree on its sign, and span 0.19 eV (1% of ωB97M-V's).", "of_which_eV": {"zero-point": -0.16, "spin–orbit": -0.01}, "dissociation_energy_of_RuCpMe(CO)2⁺_into_these_in_ωB97M-V_eV": 8.48}, {"dissociative attachment": "e⁻ + RuCpMe(CO)2 → RuCpMe(CO)⁻ + CO", "eV": {"ωB97M-V": 0.65, "PBE0-D3(BJ)": 0.93, "r²SCAN-D4": 0.96, "B2GP-PLYP-D3(BJ)": 0.94}, "agreement": "They agree on its sign, and span 0.31 eV (48% of ωB97M-V's).", "of_which_eV": {"zero-point": -0.23, "spin–orbit": 0.0}, "dissociation_energy_of_RuCpMe(CO)2⁻_into_these_in_ωB97M-V_eV": 0.72}, {"ion pair": "e⁻ + RuCpMe(CO)2 → RuCpMe(CO)⁻ + CO⁺ + e⁻", "eV": {"ωB97M-V": 14.87, "PBE0-D3(BJ)": 14.91, "r²SCAN-D4": 14.8, "B2GP-PLYP-D3(BJ)": 14.96}, "agreement": "They agree on its sign, and span 0.16 eV (1% of ωB97M-V's).", "of_which_eV": {"zero-point": -0.23, "spin–orbit": 0.0}}]}], "notes": ["In ωB97M-V the lowest dissociative ionisation here is e⁻ + RuCpMe(CO)2 → RuCp(CO)2⁺ + CH3 + 2 e⁻, at 9.11 eV. It's the lowest in the other methods too.", "In ωB97M-V the lowest dissociative attachment here is e⁻ + RuCpMe(CO)2 → RuCp(CO)2⁻ + CH3, at 0.61 eV. It's the lowest in the other methods too."]}, "structures": [{"species": "RuCpMe(CO)2", "spin": "singlet", "in_ωB97X-D3(BJ)": {"parts": [{"part": "Ru", "count": 1, "Hirshfeld_charge_e": 0.33}, {"part": "Cp", "count": 1, "distances_Å": {"Ru–C": [2.247, 2.247, 2.254, 2.255, 2.258]}, "Hirshfeld_charge_e": -0.02}, {"part": "Me", "count": 1, "distances_Å": {"Ru–C": 2.123}, "Hirshfeld_charge_e": -0.18}, {"part": "CO", "count": 2, "distances_Å": {"Ru–C": 1.864}, "Hirshfeld_charge_e": -0.07}], "angles_degrees": {"C–Ru–C": [87, 92], "C–Ru–Cp": [119, 129]}, "zero_point_energy_eV": 3.819, "atoms_Å": "Ru 0.000 0.000 0.000; C -0.928 1.624 -1.244; C 0.445 1.978 -0.986; C 0.603 2.133 0.413; C -0.670 1.877 1.038; C -1.605 1.588 0.006; H -1.377 1.461 -2.223; H 1.223 2.109 -1.737; H 1.524 2.406 0.928; H -0.888 1.940 2.103; H -2.654 1.333 0.153; C -1.557 -1.406 0.325; H -2.082 -1.157 1.261; H -1.219 -2.451 0.400; H -2.279 -1.349 -0.505; C 0.934 -0.883 1.349; O 1.498 -1.411 2.197; C 0.651 -1.175 -1.292; O 1.039 -1.888 -2.102"}}, {"species": "RuCpMe(CO)2⁺", "spin": "doublet", "⟨S²⟩_in_ωB97M-V": 0.75, "starts_relaxed": {"by the learned potential": 34, "by DFT": 2}, "in_ωB97X-D3(BJ)": {"parts": [{"part": "Ru", "count": 1, "Hirshfeld_charge_e": 0.44, "Hirshfeld_spin": 0.64}, {"part": "Cp", "count": 1, "distances_Å": {"Ru–C": [2.213, 2.213, 2.229, 2.23, 2.252]}, "Hirshfeld_charge_e": 0.34, "Hirshfeld_spin": 0.17}, {"part": "Me", "count": 1, "distances_Å": {"Ru–C": 2.147}, "Hirshfeld_charge_e": -0.02, "Hirshfeld_spin": 0.04}, {"part": "CO", "count": 2, "distances_Å": {"Ru–C": 1.954}, "Hirshfeld_charge_e": 0.12, "Hirshfeld_spin": 0.08}], "angles_degrees": {"C–Ru–C": [82, 100], "C–Ru–Cp": [110, 130]}, "zero_point_energy_eV": 3.833, "atoms_Å": "Ru 0.000 0.000 0.000; C -1.086 1.522 -1.215; C 0.247 1.978 -0.963; C 0.403 2.129 0.451; C -0.834 1.766 1.074; C -1.752 1.415 0.041; H -1.527 1.327 -2.193; H 1.009 2.170 -1.719; H 1.306 2.456 0.967; H -1.049 1.792 2.142; H -2.785 1.103 0.188; C -1.648 -1.337 0.327; H -2.153 -1.079 1.266; H -1.271 -2.366 0.397; H -2.350 -1.271 -0.513; C 0.733 -0.965 1.533; O 1.112 -1.500 2.452; C 0.401 -1.283 -1.419; O 0.584 -2.009 -2.264"}}, {"species": "RuCpMe(CO)2⁻", "spin": "doublet", "⟨S²⟩_in_ωB97M-V": 0.76, "starts_relaxed": {"by the learned potential": 30, "by DFT": 2}, "in_ωB97X-D3(BJ)": {"parts": [{"part": "Ru", "count": 1, "Hirshfeld_charge_e": 0.3, "Hirshfeld_spin": 0.33}, {"part": "Cp", "count": 1, "distances_Å": {"Ru–C": [2.353, 2.373, 2.385, 2.386, 2.393]}, "Hirshfeld_charge_e": -0.41, "Hirshfeld_spin": 0.14}, {"part": "Me", "count": 1, "distances_Å": {"Ru–C": 2.114}, "Hirshfeld_charge_e": -0.27, "Hirshfeld_spin": 0.01}, {"part": "CO", "count": 1, "distances_Å": {"Ru–C": 1.806}, "Hirshfeld_charge_e": -0.25, "Hirshfeld_spin": 0.02}, {"part": "CO", "count": 1, "distances_Å": {"Ru–C": 1.938}, "Hirshfeld_charge_e": -0.37, "Hirshfeld_spin": 0.51}], "angles_degrees": {"C–Ru–C": [86, 87, 93], "C–Ru–Cp": [121, 125, 132]}, "zero_point_energy_eV": 3.688, "atoms_Å": "Ru 0.000 0.000 0.000; C -0.964 1.555 -1.530; C 0.417 1.874 -1.416; C 0.674 2.253 -0.069; C -0.570 2.233 0.644; C -1.564 1.767 -0.247; H -1.471 1.195 -2.424; H 1.162 1.777 -2.206; H 1.639 2.561 0.336; H -0.711 2.470 1.699; H -2.611 1.588 0.003; C -1.569 -1.371 0.360; H -2.126 -1.112 1.281; H -1.240 -2.420 0.456; H -2.281 -1.331 -0.485; C 0.842 -0.716 1.428; O 1.362 -1.207 2.352; C 0.710 -1.343 -1.204; O 1.143 -2.441 -1.299"}}], "notes_on_the_results": {"doubts": ["ωB97M-V lies 0.31 eV outside the other functionals' range for RuCpMe(CO)2 → RuCpMe(CO) + CO, so the main value is unsure. In smaller compounds of transition metals where it did so, CCSD(T) usually lay towards the others.", "In B2GP-PLYP-D3(BJ), RuCpMe(CO)2⁺ at the neutral's structure slid away from the electronic state that it started in."]}, "run_times": ["ωB97X-D3(BJ) relaxations of a neutral species, with its vibrations, and its single points in four functionals and with spin–orbit coupling, and its ions at that structure, its Hartree–Fock orbitals and its dipole in small fields, in PySCF (19 atoms): 940 s on 16 vCPUs (AMD EPYC).", "search over the ions' shapes, conformers and spins, with the learned potential OrbMol-v2, 6 runs (4 to 19 atoms): 24 to 144 s each on 4 vCPUs (AMD EPYC, Intel Xeon).", "ωB97X-D3(BJ) relaxations of a cation, with its vibrations, and its single points in four functionals and with spin–orbit coupling, in PySCF (19 atoms): 1,284 s on 16 vCPUs (AMD EPYC).", "ωB97X-D3(BJ) relaxations of an anion, with its vibrations, and its single points in four functionals and with spin–orbit coupling, in PySCF (19 atoms): 1,995 s on 16 vCPUs (AMD EPYC).", "ωB97X-D3(BJ) relaxations of a neutral species, with its vibrations, and its single points in four functionals and with spin–orbit coupling, and its ions at that structure, its Hartree–Fock orbitals and its dipole in small fields, in PySCF, 3 runs (9 to 17 atoms): 1,143 to 1,733 s each on 8 vCPUs (AMD EPYC).", "ωB97X-D3(BJ) relaxations of a cation, with its vibrations, and its single points in four functionals and with spin–orbit coupling, in PySCF, 3 runs (9 to 17 atoms): 626 to 1,452 s each on 8 vCPUs (AMD EPYC).", "ωB97X-D3(BJ) relaxations of an anion, with its vibrations, and its single points in four functionals and with spin–orbit coupling, in PySCF, 3 runs (9 to 17 atoms): 606 to 2,115 s each on 8 vCPUs (AMD EPYC).", "ωB97X-D3(BJ) relaxations of a neutral species, with its vibrations, and its single points in four functionals and with spin–orbit coupling, and its ions at that structure, its Hartree–Fock orbitals and its dipole in small fields, in PySCF, 3 runs (2 to 10 atoms): 21 to 519 s each on 4 vCPUs (AMD EPYC).", "ωB97X-D3(BJ) relaxations of a cation, with its vibrations, and its single points in four functionals and with spin–orbit coupling, in PySCF, 3 runs (2 to 10 atoms): 17 to 537 s each on 4 vCPUs (AMD EPYC).", "ωB97X-D3(BJ) relaxations of an anion, with its vibrations, and its single points in four functionals and with spin–orbit coupling, in PySCF, 2 runs (4 to 10 atoms): 29 to 441 s each on 4 vCPUs (AMD EPYC).", "ωB97X-D3(BJ) relaxations of an anion, in PySCF (2 atoms): 14 s on 4 vCPUs (AMD EPYC)."]}